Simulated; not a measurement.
{"formula": "ScNbPd2Sn2", "space_group": "Pmn2_1", "property": "lattice thermal conductivity", "of": {"temperature_K": 300}, "method": {"name": "the phonons' Boltzmann equation with three-phonon, four-phonon and isotope scattering, and wave-like tunnelling between branches, on forces from r²SCAN", "program": "The DFT code, phono3py 4.13 and FourPhonon 1.3, with our own scripts for the force constants", "known_error": "In our test of r²SCAN near 300 K on 44 crystals that are bonded in three dimensions, it lay typically 13% above single crystals' measured values and 50% above polycrystals', and one in ten was off by a factor of 2."}, "notes": ["The conductivity is a mean over directions, for the perfect lattice as it is at 0 K, whether or not that survives to this temperature.", "The force constants were fitted to the forces in 118 randomly displaced supercells, with Born charges found by perturbation theory with r²SCAN.", "The strongest bonds set the cubic forces' share, which says little of a loosely held atom.", "The carriers' medians are weighted by the heat that each mode carries, and that of the free path needn't be the product of the other two. These medians follow whichever modes still carry the heat, so more scattering can raise them.", "Branches are counted from the lowest at each wavevector.", "The phonons' mesh has 819 wavevectors, and a listed mode's share of the heat is that of all its equivalent wavevectors together. The modes nearest Γ also stand for the longer waves that the mesh misses, so their shares, and those of the lowest frequencies, depend on the mesh.", "Tunnelling between branches is in the conductivity, and is left out of the shares of the heat and of the medians.", "The grains' walls are taken to scatter every phonon. The values by axis within one grain include tunnelling.", "The crystal is taken as perfectly ordered, and any mixing of its elements on one kind of site, as in a solid solution, would usually lower the conductivity, and greatly if their masses differ widely.", "An element's sites are numbered in the order in which the structure lists them.", "Wavevectors q are in the reciprocal axes of the conventional cell.", "The values leave out spin–orbit coupling.", "The remaining notes are on the crystal's structure and ground state.", "In an intermetallic compound, boride, carbide or silicide of a transition metal, the gap in r²SCAN can be too wide as well as too narrow."], "caution": "The crystal's structure or ground state is in some doubt; see the notes after the results.", "values": {"conductivity_W_per_m_K": 10, "conductivity_by_axis_W_per_m_K": {"a": 11, "b": 9.2, "c": 11}, "isotopically_pure_conductivity_W_per_m_K": 11, "conductivity_in_100_nm_grains_W_per_m_K": 5.3, "conductivity_by_axis_within_one_100_nm_grain_W_per_m_K": {"a": 5.7, "b": 4.6, "c": 5.6}, "frequency_below_which_heat_is_carried_in_100_nm_grains_cm-1": {"50%": 69, "90%": 120}, "percent_of_heat_by_the_lowest_three_branches_in_100_nm_grains": 63, "lattice_thermal_diffusivity_mm2_per_s": 5.5, "isochoric_heat_capacity_MJ_per_m3_K": 1.9, "heat_carriers": {"median_free_path_nm": 93, "median_speed_km_per_s": 2.5, "median_lifetime_ps": 30, "percent_of_heat_capacity_that_carries_half_the_heat": 0.99}, "frequency_below_which_heat_is_carried_cm-1": {"50%": 52, "90%": 101}, "percent_of_heat_by_frequency_cm-1": {"0 to 40": 34, "40 to 60": 23, "60 to 80": 19, "80 to 100": 13, "100 to 120": 5, "120 to 140": 2, "over 140": 4}, "percent_of_heat_by_branch": {"1": 24, "2": 24, "3": 29, "4": 4, "5": 5, "6": 1, "7 to 36": 12}, "modes_that_carry_the_most_heat": [{"branch": 3, "at": "q = (1/13, 0, 0)", "equivalent_wavevectors": 2, "frequency_cm-1": 29, "speed_km_per_s": 5.0, "lifetime_ps": 150, "percent_of_heat": 2.8}, {"branch": 3, "at": "q = (0, 0, 1/9)", "equivalent_wavevectors": 2, "frequency_cm-1": 29, "speed_km_per_s": 4.8, "lifetime_ps": 150, "percent_of_heat": 2.7}, {"branch": 3, "at": "q = (1/13, 1/7, 1/9)", "equivalent_wavevectors": 8, "frequency_cm-1": 49, "speed_km_per_s": 4.8, "lifetime_ps": 49, "percent_of_heat": 2.5}, {"branch": 3, "at": "q = (1/13, 0, 1/9)", "equivalent_wavevectors": 4, "frequency_cm-1": 42, "speed_km_per_s": 4.9, "lifetime_ps": 75, "percent_of_heat": 2.4}, {"branch": 3, "at": "q = (0, 1/7, 1/9)", "equivalent_wavevectors": 4, "frequency_cm-1": 40, "speed_km_per_s": 4.9, "lifetime_ps": 76, "percent_of_heat": 2.3}, {"branch": 3, "at": "q = (1/13, 1/7, 0)", "equivalent_wavevectors": 4, "frequency_cm-1": 38, "speed_km_per_s": 4.7, "lifetime_ps": 74, "percent_of_heat": 2.1}, {"branch": 3, "at": "q = (0, 1/7, 0)", "equivalent_wavevectors": 2, "frequency_cm-1": 27, "speed_km_per_s": 5.0, "lifetime_ps": 120, "percent_of_heat": 2.0}, {"branch": 2, "at": "q = (1/13, 1/7, 1/9)", "equivalent_wavevectors": 8, "frequency_cm-1": 28, "speed_km_per_s": 2.7, "lifetime_ps": 82, "percent_of_heat": 1.4}], "heat_capacity_weighted_anharmonic_linewidth_percent_of_frequency": 0.53, "cubic_forces_at_classical_thermal_displacements_percent_of_harmonic": 15, "four_phonon_percent_of_heat_carrying_phonons_scattering": 3, "tunnelling_percent_of_conductivity": 1}, "structure": {"cell": {"a": 4.429, "b": 8.897, "c": 6.283}, "sites": [["Sc", "2a", 0, 0.1219, 0], ["Nb", "2a", 0, 0.6265, 0.0069], ["Pd", "2a", 0, 0.3834, 0.2615], ["Pd", "2a", 0, 0.8659, 0.2456], ["Sn", "2a", 0, 0.1254, 0.4949], ["Sn", "2a", 0, 0.6259, 0.5109]], "relaxed_in": "r²SCAN", "starting_structure": "a calculated one from the Open Quantum Materials Database"}, "ground_state": {"method": "r²SCAN", "program": "dft", "energy_above_hull_meV_per_atom": 12, "magnetic_order": "none"}, "notes_on_the_results": {"notes": ["The conductivity would be 3% higher without four-phonon scattering, and 2% lower in the relaxation-time approximation.", "Our own correction for the longest sound waves, which phono3py's mesh samples poorly, gives 12% of the conductivity.", "By the fitted force constants, the lowest optical mode at Γ is 81 cm⁻¹, moving the atoms mostly along a, with 48% of its kinetic energy on Pd (39% on Pd1) and 41% on Sn (35% on Sn2); and the lowest mode of the waves that double the cell, at q = (0, 1/2, 0), is 44 cm⁻¹, moving the atoms mostly along a, with 37% of its kinetic energy on Pd (34% on Pd1), 36% on Sn (32% on Sn2) and 25% on Nb. A mode can be low because its atoms are heavy, so these shares needn't show which atom is held most loosely.", "A separate calculation of its harmonic spectrum, by frozen waves, found no imaginary mode at its own wavevectors.", "The remaining notes are on the crystal's structure and ground state.", "The crystal lies 12 meV per atom above another structure of this formula, one from our own calculations in space group I-42d."]}, "run_times": {"this_property": ["Drawing of randomly displaced supercells: 1 s on 4 vCPUs (AMD EPYC).", "r²SCAN single point, 122 runs: from 17 s (36 atoms, 24 k-points) to 4.2 min (60 atoms, 24 k-points) on 16 vCPUs, summing to 2.3 h.", "r²SCAN DFPT permittivity and Born charges with their ground state (12 atoms, 144 k-points, further k-points of its own for the field's response): 74 s on 16 vCPUs (Intel Xeon).", "phono3py and FourPhonon, phonon Boltzmann transport with three-phonon scattering and randomly sampled four-phonon processes, after a fit of force constants to given forces (12 atoms, 819 three-phonon q-points): 3.8 min on 16 vCPUs (AMD EPYC).", "Together these used 39 vCPU-hours."]}}